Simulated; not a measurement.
{"formula": "C3H5BrCuN3S", "space_group": "P2_1/c", "property": "relaxed structure and formation energy", "method": {"name": "r²SCAN+rVV10", "program": "dft", "known_error": "On molecular and organic crystals with hydrogen in our tests, none with a Hubbard U, it put 14 formation energies 0.1 eV per atom below their measured enthalpies, and made volumes 5% too small, on average. Its competing phases and elements may have used any of our builds. Put on one zero, their energies agreed within 0.13 meV per atom in nine of ten, but about one magnetic run in fifty ended in another state."}, "notes": ["The hull is built from a list of measured and predicted phases of these elements, in the same method. Most of those were relaxed by a learned potential and then loosely by DFT, which in a few left the potential's cell as it was.", "In our tests the cohesive energies of 22 transition metals missed by 0.4 eV per atom on average, and a compound carries its elements' errors in proportion.", "The formation energy leaves out zero-point energy, which matters with so much hydrogen, and in our tests those of compounds rich in N–H bonds lay 0.06 to 0.19 eV per atom below their measured enthalpies.", "An organic compound can lie far above the hull and still keep, since its bonds change only over high barriers.", "The groups are judged by their atoms' distances, and leave out bonds to metals.", "A label such as C1 counts that element's sites, in the structure's order.", "The formation energy is relative to fcc Cu, graphite, N₂ molecules, H₂ molecules, orthorhombic S₈ and solid Br₂.", "Our list of phases has no other structure of this formula, so none was compared.", "r²SCAN binds monovalent Cu in halides too weakly against divalent Cu and the metal, by 0.3 to 0.5 eV for each Cu atom in our tests against measurement. So it makes the real CuCl, CuBr and CuI unstable, and halides with less Cu too stable.", "r²SCAN+rVV10 puts Cu's and Ag's filled d levels too high, so such a compound's gap is typically 0.6 to 1.1 eV too narrow, and can close."], "structure": {"cell": {"a": 5.384, "b": 13.117, "c": 10.544, "beta": 113.45}, "sites": [["Cu", "4e", 0.2435, 0.0023, 0.4884], ["C", "4e", 0.2493, 0.7343, 0.251], ["C", "4e", 0.3814, 0.1196, 0.2506], ["C", "4e", 0.4204, 0.1316, 0.052], ["N", "4e", 0.1957, 0.0633, 0.1524], ["N", "4e", 0.2187, 0.0694, 0.0287], ["N", "4e", 0.475, 0.6651, 0.3148], ["H", "4e", 0.0554, 0.0153, 0.1624], ["H", "4e", 0.1046, 0.7002, 0.156], ["H", "4e", 0.1538, 0.7477, 0.323], ["H", "4e", 0.3229, 0.6932, 0.7288], ["H", "4e", 0.4951, 0.1549, 0.9757], ["S", "4e", 0.444, 0.1314, 0.4212], ["Br", "4e", 0.1666, 0.0747, 0.6888]], "relaxed_in": "r²SCAN+rVV10", "before_relaxation": {"source": "a measured one from the Crystallography Open Database", "space_group": "P2_1/c", "cell": {"a": 5.578, "b": 12.931, "c": 10.616, "beta": 113.69}, "sites": [["Cu", "4e", 0.2384, 0.0012, 0.4878], ["C", "4e", 0.2579, 0.7326, 0.2517], ["C", "4e", 0.381, 0.1181, 0.2501], ["C", "4e", 0.4156, 0.1281, 0.052], ["N", "4e", 0.2011, 0.0611, 0.1547], ["N", "4e", 0.2204, 0.0659, 0.0294], ["N", "4e", 0.4808, 0.6628, 0.3149], ["H", "4e", 0.079, 0.024, 0.162], ["H", "4e", 0.1278, 0.7001, 0.1692], ["H", "4e", 0.1788, 0.747, 0.3173], ["H", "4e", 0.3177, 0.7025, 0.7263], ["H", "4e", 0.479, 0.1472, 0.9846], ["S", "4e", 0.4406, 0.133, 0.42], ["Br", "4e", 0.1623, 0.0744, 0.6875]]}}, "values": {"formation_energy_eV_per_atom": -0.116, "energy_above_hull_meV_per_atom": 227, "cohesive_energy_eV_per_atom": 4.25, "band_gap_eV": 2.47, "gap_is_direct": true, "least_direct_gap_eV": 2.47, "density_g_per_cm3": 2.51, "volume_Å3_per_atom": 12.2, "magnetic_order": "none", "covalent_groups_of_non_metals_per_formula_unit": {"C3H5N3S": 1}, "dimensions_of_bonding": 1, "is_polar": false, "nearest_neighbours_Å": {"N–H": 1.02, "C–H": 1.08, "C–N": 1.3, "C–S": 1.7, "Cu–S": 2.27, "Cu–Br": 2.47}, "neighbours": {"Cu": "2 S at 2.27 and 2.35 Å, 2 Br at 2.47 and 2.50 Å and 2 Cu at 2.67 and 2.73 Å [CuS₂Br₂ tetrahedron, angles 104 to 118°]", "C1": "3 H at 1.09 Å and 1 N at 1.45 Å", "C2": "2 N at 1.34 and 1.36 Å (104° apart) and 1 S at 1.70 Å", "C3": "1 H at 1.08 Å and 2 N at 1.30 and 1.36 Å (N–C–N 112°)", "N1": "1 H at 1.02 Å, 1 C at 1.34 Å and 1 N at 1.36 Å (C–N–N 113°)", "N2": "1 C at 1.30 Å and 1 N at 1.36 Å (C–N–N 104°)", "N3": "3 C (2 at 1.36 and 1 at 1.45 Å)", "H1": "1 N at 1.02 Å, facing 1 N at 2.26 Å (N–H···N 117°)", "H2, H3, H4 and H5": "1 C at 1.08 to 1.09 Å", "S": "1 C at 1.70 Å and 2 Cu at 2.27 and 2.35 Å", "Br": "2 Cu at 2.47 and 2.50 Å (67° apart)"}, "lowest_mixture_of_other_formulas": [{"formula": "NH4Br", "space_group": "P-43m", "share_of_atoms": 0.429, "formation_energy_eV_per_atom": -0.6, "structure_is_from": "the Materials Project"}, {"formula": "C3H6N6", "space_group": "P2_1/c", "share_of_atoms": 0.179, "formation_energy_eV_per_atom": -0.23}, {"formula": "C", "share_of_atoms": 0.179}, {"formula": "CuS", "space_group": "R-3m", "share_of_atoms": 0.143, "formation_energy_eV_per_atom": -0.291, "structure_is_from": "our own calculations"}, {"formula": "N2", "space_group": "P4_2/mnm", "share_of_atoms": 0.071, "formation_energy_eV_per_atom": -0.047, "structure_is_from": "the Materials Project"}], "energy_above_that_mixture_meV_per_atom": 227}, "measured": ["Measured at 100 K: a = 5.578 Å, b = 12.931 Å, c = 10.616 Å and β = 113.69° (Saithong et al., Acta Crystallographica E, 2012; COD 2234630). The relaxed volume is 2.6% smaller. In the measured cell, the relaxed fractional coordinates put every atom but H within 0.06 Å of its measured place, and every H within 0.19 Å. A measured place of H is often rough, above all where it was found with X-rays, which hardly see H and put it too near the atom that it is bonded to.", "Measured: volume 12.52 Å³/atom (100 K, diffraction)."], "notes_on_the_results": {"notes": ["DFT reaches this structure both by itself and after a learned potential has taken the relaxation's first steps. No distortion of lower symmetry was looked for, except any that an order of spins or orbitals brings, so the crystal may be unstable against one.", "Through its 2 S and 2 Br, Cu shares edges with 2 Cu. That count leaves out C and N.", "The strongest bonds, judged by their lengths, form chains, and the shortest contact between those is N–H at 2.26 Å. Between atoms other than H it is N–N at 2.84 Å.", "The CuS in the mixture lies 8 meV per atom below a measured form, which is in space group P6_3/mmc (COD 9009723).", "The relaxed crystal is itself among the listed phases, and the Materials Project or the COD lists a sample in its space group.", "No moments survive from a start with parallel spins.", "The band gap is direct, at a point near k = (0.27, 0, −0.18). The valence bands are as high at the zone-boundary point k = (0.5, 0, 0), to within 0.01 eV. Here k is in the reciprocal axes of the conventional cell."]}, "run_times": {"relaxation_and_ground_state": ["The learned potential PET-MAD, first guess at the structure, which DFT may not use (56 atoms): 24 s on 4 vCPUs (AMD EPYC).", "r²SCAN+rVV10 single point, 2 runs (56 atoms, 20 k-points, spin-polarised): 17 to 19 s each on 16 vCPUs (AMD EPYC).", "r²SCAN+rVV10 relaxation, 4 runs (56 atoms): from 14 s (20 k-points, 2 steps) to 45 s (20 k-points, 12 steps) on 16 vCPUs (AMD EPYC), summing to 1.8 min.", "r²SCAN+rVV10 single point with band energies, 2 runs (56 atoms, 20 k-points): 20 s (bands at 34 k-points) and 27 s (bands at 58 k-points) on 16 vCPUs.", "Together these used 52 vCPU-minutes."]}}